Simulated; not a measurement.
{"series": "the passivants of one O vacancy (at O221, a vacancy of O) in a stack of amorphous HfO₂ on amorphous Al₂O₃, by the passivant", "what_changes": "the passivant", "about": "These values are gathered from the members' own records, and the series may have further members that aren't given here. A pair of members is compared in the methods that have both. The methods disagree on it if two put it in opposite orders, each by more than any stated margin, and it's otherwise too close to tell if one is within that margin. Signs are counted likewise. A percentage is null where the mean size is within the margin. Agreement between methods doesn't show that they're right.", "quantities": [{"quantity": "the binding energy against the free atoms or radicals, in eV, with the Fermi level at mid-gap in amorphous HfO₂", "methods_and_checks": ["Plane-wave PAW DFT, with waves that fade out about a cutoff of 510 eV and end at 561, the one k-point (¼, ¼, ¼) and 0.01 eV of Gaussian smearing. The meta-GGA r²SCAN and the screened hybrid HSE06 each relaxed all the atoms, at a fixed lattice. The learned potential PET-MAD proposed the forms. Each defect is in its lowest held charge, and a group such as OH is whole unless a note says otherwise. A layer's band edges are calculated apart, in the same functional on a k-mesh, and lined up by the potential at its inner atoms. They are the bulk material's, and lack a thin layer's confinement, though a monolayer's are those of the lone sheet. A crystal's have r²SCAN's shift from spin–orbit coupling, which nothing else has, and a glass's lie in the tails of its bands. Against 10 measured activation energies of H₂'s reaction with dangling bonds and of the H's loss, with zero-point terms, HSE06 was 0.35 eV off on average (16% of their size). That missed our marks, but beat predicting no change between like cases. The others' mean misses were: HISS 0.36 eV (17%), r²SCAN 0.39 eV (18%). At the Si and Ge of a channel, its barriers counted from H₂ in the gas were on average 0.33 eV too low (21%), and its energies to free an H atom 0.48 eV too high (18%). Some of the measured barriers count from H₂ dissolved in the oxide, which could move that first error by 0.1 eV (6%) either way. Those are all in Si, SiGe, SiC or SiO₂, and no other material's, passivant's or step's energy was checked. r²SCAN's anharmonic X–H stretches were on average 2.6% from 12 measured ones, some of them on free surfaces. That failed our check, as it did no better between like cases than predicting no change. Against 10 measured levels of dangling bonds at Si and SiC under SiO₂, HSE06 was 0.58 eV off on average (28% of the gap). That failed our check, as it did no better between like cases than predicting no change. On Si its +1/0 levels were on average 0.31 eV too low (28%), and its 0/−1 levels 0.13 eV too high (12%). Against 46 measured levels of main-group defects in bulk crystals, placed in the middle of such stacks' channels, HSE06 gave a value for 43, and was 0.13 eV off on average (7% of the gap). That missed our marks, but beat predicting no change between like cases. Against 24 measured levels of transition metals placed likewise, HSE06 was 0.18 eV off on average (13% of the gap). That passed our check. Against 9 measured levels in insulators, which are less surely assigned, HSE06 gave a value for 7, and was 0.54 eV off on average (8% of the insulator's calculated gap), mostly too low. That missed our marks, but beat predicting no change between like cases. Against 36 measured valence offsets at insulators, HSE06 was 0.73 eV off on average (36% of their size), mostly too low. That missed our marks, but beat predicting no change between like cases. HSE06's isotropic hyperfine couplings were a median of 22% from 9 measured ones. That missed our marks, but beat predicting no change between like cases. For amorphous HfO₂ on amorphous Al₂O₃, the HSE06 barrier for electrons from amorphous HfO₂ into amorphous Al₂O₃, as a mean over its interfaces, is 0.35 eV (126%) under the difference of their measured barriers on Si, and has the opposite sign, so which side's band edge is the higher is probably wrong here."], "members": [{"member": "2 F", "note": "At mid-gap HSE06 has the charge +2 when bare, and 0 with the passivant. Bare: In HSE06's charge +2 every held start rebonded, so that the defect left the site at which it was made, or spread into the glass. A level to a charge that stayed includes that rearrangement, which needn't be undone when the carrier returns. Bare: In r²SCAN charge +1 lies 1.33 eV lower, by its relaxation alone, once the defect has moved to a site nearby, which isn't counted here. With the passivant: In HSE06 these atoms have left their sites in the clean stack, by up to 2.2 Å: in charge +2, +1 and 0, Hf2. The energies and levels of such a charge include that rearrangement. With the passivant: In HSE06's charge +2 the stack's own anions have bonded to each other (O50–O179), which takes two holes. A level that makes such a bond may be the stack's own, and the search reaches it beside only some defects.", "HSE06": 8.78, "HISS": 8.72, "r²SCAN": 9.98}, {"member": "2 H", "note": "At mid-gap HSE06 has the charge +2 when bare, and +4 with the passivant. In HSE06's charge +4 the passivant has left the vacancy's neighbours, and bonds only to O116 and O243. The vacancy has itself moved or spread, so that charge's energies and levels include a rearrangement, which the bare defect's may lack. In HSE06's charge +3 the passivant has left the vacancy's neighbours, and bonds only to O201 and O50. That charge's energies and levels are those of the open vacancy with the passivant beside it. Bare: In HSE06's charge +2 every held start rebonded, so that the defect left the site at which it was made, or spread into the glass. A level to a charge that stayed includes that rearrangement, which needn't be undone when the carrier returns. Bare: In r²SCAN charge +1 lies 1.33 eV lower, by its relaxation alone, once the defect has moved to a site nearby, which isn't counted here. With the passivant: In HSE06's charge +4 every held start rebonded, so that the defect left the site at which it was made, or spread into the glass. A level to a charge that stayed includes that rearrangement, which needn't be undone when the carrier returns. With the passivant: In r²SCAN charge +3 lies 1.56 eV lower, by its relaxation alone, once the defect has moved to a site nearby, which isn't counted here. With the passivant: In r²SCAN charge +2 lies 0.83 eV lower, by its relaxation alone, once the defect has moved to a site nearby, which isn't counted here.", "HSE06": 4.37, "HISS": 4.72, "r²SCAN": 3.9}, {"member": "F", "note": "At mid-gap HSE06 has the charge +2 when bare, and +1 with the passivant. Bare: In HSE06's charge +2 every held start rebonded, so that the defect left the site at which it was made, or spread into the glass. A level to a charge that stayed includes that rearrangement, which needn't be undone when the carrier returns. Bare: In r²SCAN charge +1 lies 1.33 eV lower, by its relaxation alone, once the defect has moved to a site nearby, which isn't counted here. With the passivant: In HSE06 these atoms have left their sites in the clean stack, by up to 1.9 Å: in charge +1, Hf2. The energies and levels of such a charge include that rearrangement.", "HSE06": 4.02, "HISS": 4.02, "r²SCAN": 4.61}, {"member": "H", "note": "At mid-gap HSE06 has the charge +2 when bare, and +3 with the passivant. In HSE06's charge +4 the passivant has left the vacancy's neighbours, and bonds only to O82. The vacancy has itself moved or spread, so that charge's energies and levels include a rearrangement, which the bare defect's may lack. In HSE06's charge +3 the passivant has left the vacancy's neighbours, and bonds only to O243. The vacancy has itself moved or spread, so that charge's energies and levels include a rearrangement, which the bare defect's may lack. In HSE06's charge +2 the passivant has left the vacancy's neighbours, and bonds only to O82. The vacancy has itself moved or spread, so that charge's energies and levels include a rearrangement, which the bare defect's may lack. Bare: In HSE06's charge +2 every held start rebonded, so that the defect left the site at which it was made, or spread into the glass. A level to a charge that stayed includes that rearrangement, which needn't be undone when the carrier returns. Bare: In r²SCAN charge +1 lies 1.34 eV lower, by its relaxation alone, once the defect has moved to a site nearby, which isn't counted here. With the passivant: In HSE06's charge +4 and +3 every held start rebonded, so that the defect left the site at which it was made, or spread into the glass. A level to a charge that stayed includes that rearrangement, which needn't be undone when the carrier returns. With the passivant: In r²SCAN charge +2 lies 0.17 eV lower, by its relaxation alone, once the defect has moved to a site nearby, which isn't counted here. With the passivant: In HSE06 these atoms have left their sites in the clean stack, by up to 1.7 Å: in charge +2, O50. The energies and levels of such a charge include that rearrangement. With the passivant: In charge +3 the atoms ended in different forms in HSE06 and r²SCAN, so part of their difference is one of structure. With the passivant: In HSE06's charge +2 the stack has rebonded well beyond the defect, and an atom over 5 Å away has moved by over 1 Å. Its energy and levels include that rearrangement. ", "HSE06": 2.34, "HISS": 2.55, "r²SCAN": 2.14}, {"member": "N", "note": "At mid-gap HSE06 has the charge +2 when bare, and −1 with the passivant. In HSE06's charge +5 the passivant has left the vacancy's neighbours, and bonds only to O50 and O116. The vacancy has itself moved or spread, so that charge's energies and levels include a rearrangement, which the bare defect's may lack. Bare: In HSE06's charge +2 every held start rebonded, so that the defect left the site at which it was made, or spread into the glass. A level to a charge that stayed includes that rearrangement, which needn't be undone when the carrier returns. Bare: In r²SCAN charge +1 lies 1.33 eV lower, by its relaxation alone, once the defect has moved to a site nearby, which isn't counted here. With the passivant: In HSE06's charge +4 every held start rebonded, so that the defect left the site at which it was made, or spread into the glass. A level to a charge that stayed includes that rearrangement, which needn't be undone when the carrier returns. With the passivant: In HSE06 these atoms have left their sites in the clean stack, by up to 3.3 Å: in charge +5, +3 and +2, Hf2 and O50; in charge −1, Al131. The energies and levels of such a charge include that rearrangement. With the passivant: In HSE06's charge −1 the stack has rebonded well beyond the defect, and an atom over 5 Å away has moved by over 1 Å. Its energy and levels include that rearrangement. ", "HSE06": 2.9, "HISS": 2.1, "r²SCAN": 3.75}], "agreement": {"margin": 0.05, "all methods": {"on_each_member's_sign": {"agree": 5, "disagree": 0}, "on_each_pair's_order": {"agree": 8, "disagree": 2}}, "HISS against HSE06": {"on_each_member's_sign": {"agree": 5, "disagree": 0}, "on_each_pair's_order": {"agree": 9, "disagree": 1}, "mean_difference": -0.06, "mean_absolute_difference_as_percent_of_the_mean_size": 6.3, "mean_absolute_difference_in_changes_between_members_as_percent_of_their_mean_size": 17.9}, "r²SCAN against HSE06": {"on_each_member's_sign": {"agree": 5, "disagree": 0}, "on_each_pair's_order": {"agree": 9, "disagree": 1}, "mean_difference": 0.394, "mean_absolute_difference_as_percent_of_the_mean_size": 14.8, "mean_absolute_difference_in_changes_between_members_as_percent_of_their_mean_size": 30.6}}}, {"quantity": "the energy that passivation takes up, in eV, with atoms exchanged with their elements and the Fermi level at mid-gap in amorphous HfO₂", "methods_and_checks": ["Plane-wave PAW DFT, with waves that fade out about a cutoff of 510 eV and end at 561, the one k-point (¼, ¼, ¼) and 0.01 eV of Gaussian smearing. The meta-GGA r²SCAN and the screened hybrid HSE06 each relaxed all the atoms, at a fixed lattice. The learned potential PET-MAD proposed the forms. Each defect is in its lowest held charge, and a group such as OH is whole unless a note says otherwise. A layer's band edges are calculated apart, in the same functional on a k-mesh, and lined up by the potential at its inner atoms. They are the bulk material's, and lack a thin layer's confinement, though a monolayer's are those of the lone sheet. A crystal's have r²SCAN's shift from spin–orbit coupling, which nothing else has, and a glass's lie in the tails of its bands. Against 10 measured activation energies of H₂'s reaction with dangling bonds and of the H's loss, with zero-point terms, HSE06 was 0.35 eV off on average (16% of their size). That missed our marks, but beat predicting no change between like cases. The others' mean misses were: HISS 0.36 eV (17%), r²SCAN 0.39 eV (18%). At the Si and Ge of a channel, its barriers counted from H₂ in the gas were on average 0.33 eV too low (21%), and its energies to free an H atom 0.48 eV too high (18%). Some of the measured barriers count from H₂ dissolved in the oxide, which could move that first error by 0.1 eV (6%) either way. Those are all in Si, SiGe, SiC or SiO₂, and no other material's, passivant's or step's energy was checked. r²SCAN's anharmonic X–H stretches were on average 2.6% from 12 measured ones, some of them on free surfaces. That failed our check, as it did no better between like cases than predicting no change. Against 10 measured levels of dangling bonds at Si and SiC under SiO₂, HSE06 was 0.58 eV off on average (28% of the gap). That failed our check, as it did no better between like cases than predicting no change. On Si its +1/0 levels were on average 0.31 eV too low (28%), and its 0/−1 levels 0.13 eV too high (12%). Against 46 measured levels of main-group defects in bulk crystals, placed in the middle of such stacks' channels, HSE06 gave a value for 43, and was 0.13 eV off on average (7% of the gap). That missed our marks, but beat predicting no change between like cases. Against 24 measured levels of transition metals placed likewise, HSE06 was 0.18 eV off on average (13% of the gap). That passed our check. Against 9 measured levels in insulators, which are less surely assigned, HSE06 gave a value for 7, and was 0.54 eV off on average (8% of the insulator's calculated gap), mostly too low. That missed our marks, but beat predicting no change between like cases. Against 36 measured valence offsets at insulators, HSE06 was 0.73 eV off on average (36% of their size), mostly too low. That missed our marks, but beat predicting no change between like cases. HSE06's isotropic hyperfine couplings were a median of 22% from 9 measured ones. That missed our marks, but beat predicting no change between like cases. For amorphous HfO₂ on amorphous Al₂O₃, the HSE06 barrier for electrons from amorphous HfO₂ into amorphous Al₂O₃, as a mean over its interfaces, is 0.35 eV (126%) under the difference of their measured barriers on Si, and has the opposite sign, so which side's band edge is the higher is probably wrong here."], "members": [{"member": "2 F", "note": "At mid-gap HSE06 has the charge +2 when bare, and 0 with the passivant. Bare: In HSE06's charge +2 every held start rebonded, so that the defect left the site at which it was made, or spread into the glass. A level to a charge that stayed includes that rearrangement, which needn't be undone when the carrier returns. Bare: In r²SCAN charge +1 lies 1.33 eV lower, by its relaxation alone, once the defect has moved to a site nearby, which isn't counted here. With the passivant: In HSE06 these atoms have left their sites in the clean stack, by up to 2.2 Å: in charge +2, +1 and 0, Hf2. The energies and levels of such a charge include that rearrangement. With the passivant: In HSE06's charge +2 the stack's own anions have bonded to each other (O50–O179), which takes two holes. A level that makes such a bond may be the stack's own, and the search reaches it beside only some defects.", "HSE06": -7.22, "HISS": -7.42, "r²SCAN": -8.27}, {"member": "2 H", "note": "At mid-gap HSE06 has the charge +2 when bare, and +4 with the passivant. In HSE06's charge +4 the passivant has left the vacancy's neighbours, and bonds only to O116 and O243. The vacancy has itself moved or spread, so that charge's energies and levels include a rearrangement, which the bare defect's may lack. In HSE06's charge +3 the passivant has left the vacancy's neighbours, and bonds only to O201 and O50. That charge's energies and levels are those of the open vacancy with the passivant beside it. Bare: In HSE06's charge +2 every held start rebonded, so that the defect left the site at which it was made, or spread into the glass. A level to a charge that stayed includes that rearrangement, which needn't be undone when the carrier returns. Bare: In r²SCAN charge +1 lies 1.33 eV lower, by its relaxation alone, once the defect has moved to a site nearby, which isn't counted here. With the passivant: In HSE06's charge +4 every held start rebonded, so that the defect left the site at which it was made, or spread into the glass. A level to a charge that stayed includes that rearrangement, which needn't be undone when the carrier returns. With the passivant: In r²SCAN charge +3 lies 1.56 eV lower, by its relaxation alone, once the defect has moved to a site nearby, which isn't counted here. With the passivant: In r²SCAN charge +2 lies 0.83 eV lower, by its relaxation alone, once the defect has moved to a site nearby, which isn't counted here.", "HSE06": 0.16, "HISS": -0.2, "r²SCAN": 0.77}, {"member": "F", "note": "At mid-gap HSE06 has the charge +2 when bare, and +1 with the passivant. Bare: In HSE06's charge +2 every held start rebonded, so that the defect left the site at which it was made, or spread into the glass. A level to a charge that stayed includes that rearrangement, which needn't be undone when the carrier returns. Bare: In r²SCAN charge +1 lies 1.33 eV lower, by its relaxation alone, once the defect has moved to a site nearby, which isn't counted here. With the passivant: In HSE06 these atoms have left their sites in the clean stack, by up to 1.9 Å: in charge +1, Hf2. The energies and levels of such a charge include that rearrangement.", "HSE06": -3.24, "HISS": -3.37, "r²SCAN": -3.76}, {"member": "H", "note": "At mid-gap HSE06 has the charge +2 when bare, and +3 with the passivant. In HSE06's charge +4 the passivant has left the vacancy's neighbours, and bonds only to O82. The vacancy has itself moved or spread, so that charge's energies and levels include a rearrangement, which the bare defect's may lack. In HSE06's charge +3 the passivant has left the vacancy's neighbours, and bonds only to O243. The vacancy has itself moved or spread, so that charge's energies and levels include a rearrangement, which the bare defect's may lack. In HSE06's charge +2 the passivant has left the vacancy's neighbours, and bonds only to O82. The vacancy has itself moved or spread, so that charge's energies and levels include a rearrangement, which the bare defect's may lack. Bare: In HSE06's charge +2 every held start rebonded, so that the defect left the site at which it was made, or spread into the glass. A level to a charge that stayed includes that rearrangement, which needn't be undone when the carrier returns. Bare: In r²SCAN charge +1 lies 1.34 eV lower, by its relaxation alone, once the defect has moved to a site nearby, which isn't counted here. With the passivant: In HSE06's charge +4 and +3 every held start rebonded, so that the defect left the site at which it was made, or spread into the glass. A level to a charge that stayed includes that rearrangement, which needn't be undone when the carrier returns. With the passivant: In r²SCAN charge +2 lies 0.17 eV lower, by its relaxation alone, once the defect has moved to a site nearby, which isn't counted here. With the passivant: In HSE06 these atoms have left their sites in the clean stack, by up to 1.7 Å: in charge +2, O50. The energies and levels of such a charge include that rearrangement. With the passivant: In charge +3 the atoms ended in different forms in HSE06 and r²SCAN, so part of their difference is one of structure. With the passivant: In HSE06's charge +2 the stack has rebonded well beyond the defect, and an atom over 5 Å away has moved by over 1 Å. Its energy and levels include that rearrangement. ", "HSE06": -0.07, "HISS": -0.29, "r²SCAN": 0.19}, {"member": "N", "note": "At mid-gap HSE06 has the charge +2 when bare, and −1 with the passivant. In HSE06's charge +5 the passivant has left the vacancy's neighbours, and bonds only to O50 and O116. The vacancy has itself moved or spread, so that charge's energies and levels include a rearrangement, which the bare defect's may lack. Bare: In HSE06's charge +2 every held start rebonded, so that the defect left the site at which it was made, or spread into the glass. A level to a charge that stayed includes that rearrangement, which needn't be undone when the carrier returns. Bare: In r²SCAN charge +1 lies 1.33 eV lower, by its relaxation alone, once the defect has moved to a site nearby, which isn't counted here. With the passivant: In HSE06's charge +4 every held start rebonded, so that the defect left the site at which it was made, or spread into the glass. A level to a charge that stayed includes that rearrangement, which needn't be undone when the carrier returns. With the passivant: In HSE06 these atoms have left their sites in the clean stack, by up to 3.3 Å: in charge +5, +3 and +2, Hf2 and O50; in charge −1, Al131. The energies and levels of such a charge include that rearrangement. With the passivant: In HSE06's charge −1 the stack has rebonded well beyond the defect, and an atom over 5 Å away has moved by over 1 Å. Its energy and levels include that rearrangement. ", "HISS": 2.59}]}, {"quantity": "the level +2/+1 with the passivant, in eV over the valence edge of amorphous HfO₂", "methods_and_checks": ["Plane-wave PAW DFT, with waves that fade out about a cutoff of 510 eV and end at 561, the one k-point (¼, ¼, ¼) and 0.01 eV of Gaussian smearing. The meta-GGA r²SCAN and the screened hybrid HSE06 each relaxed all the atoms, at a fixed lattice. The learned potential PET-MAD proposed the forms. Each defect is in its lowest held charge, and a group such as OH is whole unless a note says otherwise. A layer's band edges are calculated apart, in the same functional on a k-mesh, and lined up by the potential at its inner atoms. They are the bulk material's, and lack a thin layer's confinement, though a monolayer's are those of the lone sheet. A crystal's have r²SCAN's shift from spin–orbit coupling, which nothing else has, and a glass's lie in the tails of its bands. Against 10 measured activation energies of H₂'s reaction with dangling bonds and of the H's loss, with zero-point terms, HSE06 was 0.35 eV off on average (16% of their size). That missed our marks, but beat predicting no change between like cases. The others' mean misses were: HISS 0.36 eV (17%), r²SCAN 0.39 eV (18%). At the Si and Ge of a channel, its barriers counted from H₂ in the gas were on average 0.33 eV too low (21%), and its energies to free an H atom 0.48 eV too high (18%). Some of the measured barriers count from H₂ dissolved in the oxide, which could move that first error by 0.1 eV (6%) either way. Those are all in Si, SiGe, SiC or SiO₂, and no other material's, passivant's or step's energy was checked. r²SCAN's anharmonic X–H stretches were on average 2.6% from 12 measured ones, some of them on free surfaces. That failed our check, as it did no better between like cases than predicting no change. Against 10 measured levels of dangling bonds at Si and SiC under SiO₂, HSE06 was 0.58 eV off on average (28% of the gap). That failed our check, as it did no better between like cases than predicting no change. On Si its +1/0 levels were on average 0.31 eV too low (28%), and its 0/−1 levels 0.13 eV too high (12%). Against 46 measured levels of main-group defects in bulk crystals, placed in the middle of such stacks' channels, HSE06 gave a value for 43, and was 0.13 eV off on average (7% of the gap). That missed our marks, but beat predicting no change between like cases. Against 24 measured levels of transition metals placed likewise, HSE06 was 0.18 eV off on average (13% of the gap). That passed our check. Against 9 measured levels in insulators, which are less surely assigned, HSE06 gave a value for 7, and was 0.54 eV off on average (8% of the insulator's calculated gap), mostly too low. That missed our marks, but beat predicting no change between like cases. Against 36 measured valence offsets at insulators, HSE06 was 0.73 eV off on average (36% of their size), mostly too low. That missed our marks, but beat predicting no change between like cases. HSE06's isotropic hyperfine couplings were a median of 22% from 9 measured ones. That missed our marks, but beat predicting no change between like cases. For amorphous HfO₂ on amorphous Al₂O₃, the HSE06 barrier for electrons from amorphous HfO₂ into amorphous Al₂O₃, as a mean over its interfaces, is 0.35 eV (126%) under the difference of their measured barriers on Si, and has the opposite sign, so which side's band edge is the higher is probably wrong here."], "members": [{"member": "2 F", "note": "In HSE06 these two charges are never the lowest together. Bare: In HSE06's charge +2 every held start rebonded, so that the defect left the site at which it was made, or spread into the glass. A level to a charge that stayed includes that rearrangement, which needn't be undone when the carrier returns. Bare: In r²SCAN charge +1 lies 1.33 eV lower, by its relaxation alone, once the defect has moved to a site nearby, which isn't counted here. With the passivant: In HSE06 these atoms have left their sites in the clean stack, by up to 2.2 Å: in charge +2, +1 and 0, Hf2. The energies and levels of such a charge include that rearrangement. With the passivant: In HSE06's charge +2 the stack's own anions have bonded to each other (O50–O179), which takes two holes. A level that makes such a bond may be the stack's own, and the search reaches it beside only some defects.", "HSE06": 1.58, "HISS": 2.09, "TASK": 0.49, "r²SCAN": 0.57}, {"member": "2 H", "note": "In HSE06 these two charges are never the lowest together. In HSE06's charge +4 the passivant has left the vacancy's neighbours, and bonds only to O116 and O243. The vacancy has itself moved or spread, so that charge's energies and levels include a rearrangement, which the bare defect's may lack. In HSE06's charge +3 the passivant has left the vacancy's neighbours, and bonds only to O201 and O50. That charge's energies and levels are those of the open vacancy with the passivant beside it. Bare: In HSE06's charge +2 every held start rebonded, so that the defect left the site at which it was made, or spread into the glass. A level to a charge that stayed includes that rearrangement, which needn't be undone when the carrier returns. Bare: In r²SCAN charge +1 lies 1.33 eV lower, by its relaxation alone, once the defect has moved to a site nearby, which isn't counted here. With the passivant: In HSE06's charge +4 every held start rebonded, so that the defect left the site at which it was made, or spread into the glass. A level to a charge that stayed includes that rearrangement, which needn't be undone when the carrier returns. With the passivant: In r²SCAN charge +3 lies 1.56 eV lower, by its relaxation alone, once the defect has moved to a site nearby, which isn't counted here. With the passivant: In r²SCAN charge +2 lies 0.83 eV lower, by its relaxation alone, once the defect has moved to a site nearby, which isn't counted here.", "HSE06": 4.77, "HISS": 5.42, "TASK": 4.29, "r²SCAN": 3.94}, {"member": "H", "note": "In HSE06 these two charges are never the lowest together. In HSE06's charge +4 the passivant has left the vacancy's neighbours, and bonds only to O82. The vacancy has itself moved or spread, so that charge's energies and levels include a rearrangement, which the bare defect's may lack. In HSE06's charge +3 the passivant has left the vacancy's neighbours, and bonds only to O243. The vacancy has itself moved or spread, so that charge's energies and levels include a rearrangement, which the bare defect's may lack. In HSE06's charge +2 the passivant has left the vacancy's neighbours, and bonds only to O82. The vacancy has itself moved or spread, so that charge's energies and levels include a rearrangement, which the bare defect's may lack. Bare: In HSE06's charge +2 every held start rebonded, so that the defect left the site at which it was made, or spread into the glass. A level to a charge that stayed includes that rearrangement, which needn't be undone when the carrier returns. Bare: In r²SCAN charge +1 lies 1.34 eV lower, by its relaxation alone, once the defect has moved to a site nearby, which isn't counted here. With the passivant: In HSE06's charge +4 and +3 every held start rebonded, so that the defect left the site at which it was made, or spread into the glass. A level to a charge that stayed includes that rearrangement, which needn't be undone when the carrier returns. With the passivant: In r²SCAN charge +2 lies 0.17 eV lower, by its relaxation alone, once the defect has moved to a site nearby, which isn't counted here. With the passivant: In HSE06 these atoms have left their sites in the clean stack, by up to 1.7 Å: in charge +2, O50. The energies and levels of such a charge include that rearrangement. With the passivant: In charge +3 the atoms ended in different forms in HSE06 and r²SCAN, so part of their difference is one of structure. With the passivant: In HSE06's charge +2 the stack has rebonded well beyond the defect, and an atom over 5 Å away has moved by over 1 Å. Its energy and levels include that rearrangement. ", "HSE06": 1.98, "HISS": 2.43, "TASK": 1.19, "r²SCAN": 1.14}, {"member": "N", "note": "In HSE06's charge +5 the passivant has left the vacancy's neighbours, and bonds only to O50 and O116. The vacancy has itself moved or spread, so that charge's energies and levels include a rearrangement, which the bare defect's may lack. Bare: In HSE06's charge +2 every held start rebonded, so that the defect left the site at which it was made, or spread into the glass. A level to a charge that stayed includes that rearrangement, which needn't be undone when the carrier returns. Bare: In r²SCAN charge +1 lies 1.33 eV lower, by its relaxation alone, once the defect has moved to a site nearby, which isn't counted here. With the passivant: In HSE06's charge +4 every held start rebonded, so that the defect left the site at which it was made, or spread into the glass. A level to a charge that stayed includes that rearrangement, which needn't be undone when the carrier returns. With the passivant: In HSE06 these atoms have left their sites in the clean stack, by up to 3.3 Å: in charge +5, +3 and +2, Hf2 and O50; in charge −1, Al131. The energies and levels of such a charge include that rearrangement. With the passivant: In HSE06's charge −1 the stack has rebonded well beyond the defect, and an atom over 5 Å away has moved by over 1 Å. Its energy and levels include that rearrangement. ", "HSE06": 2.26, "HISS": 2.9, "TASK": 0.91, "r²SCAN": 1.42}], "agreement": {"margin": 0.05, "HISS against HSE06": {"on_each_member's_sign": {"agree": 4, "disagree": 0}, "on_each_pair's_order": {"agree": 6, "disagree": 0}, "mean_difference": 0.563, "mean_absolute_difference_as_percent_of_the_mean_size": 21.2, "mean_absolute_difference_in_changes_between_members_as_percent_of_their_mean_size": 7.4}, "TASK against HSE06": {"on_each_member's_sign": {"agree": 4, "disagree": 0}, "on_each_pair's_order": {"agree": 5, "disagree": 1}, "mean_difference": -0.927, "mean_absolute_difference_as_percent_of_the_mean_size": 35.0, "mean_absolute_difference_in_changes_between_members_as_percent_of_their_mean_size": 29.5}, "r²SCAN against HSE06": {"on_each_member's_sign": {"agree": 4, "disagree": 0}, "on_each_pair's_order": {"agree": 6, "disagree": 0}, "mean_difference": -0.88, "mean_absolute_difference_as_percent_of_the_mean_size": 33.2, "mean_absolute_difference_in_changes_between_members_as_percent_of_their_mean_size": 5.5}}}, {"quantity": "the level +2/0 with the passivant, in eV over the valence edge of amorphous HfO₂", "methods_and_checks": ["Plane-wave PAW DFT, with waves that fade out about a cutoff of 510 eV and end at 561, the one k-point (¼, ¼, ¼) and 0.01 eV of Gaussian smearing. The meta-GGA r²SCAN and the screened hybrid HSE06 each relaxed all the atoms, at a fixed lattice. The learned potential PET-MAD proposed the forms. Each defect is in its lowest held charge, and a group such as OH is whole unless a note says otherwise. A layer's band edges are calculated apart, in the same functional on a k-mesh, and lined up by the potential at its inner atoms. They are the bulk material's, and lack a thin layer's confinement, though a monolayer's are those of the lone sheet. A crystal's have r²SCAN's shift from spin–orbit coupling, which nothing else has, and a glass's lie in the tails of its bands. Against 10 measured activation energies of H₂'s reaction with dangling bonds and of the H's loss, with zero-point terms, HSE06 was 0.35 eV off on average (16% of their size). That missed our marks, but beat predicting no change between like cases. The others' mean misses were: HISS 0.36 eV (17%), r²SCAN 0.39 eV (18%). At the Si and Ge of a channel, its barriers counted from H₂ in the gas were on average 0.33 eV too low (21%), and its energies to free an H atom 0.48 eV too high (18%). Some of the measured barriers count from H₂ dissolved in the oxide, which could move that first error by 0.1 eV (6%) either way. Those are all in Si, SiGe, SiC or SiO₂, and no other material's, passivant's or step's energy was checked. r²SCAN's anharmonic X–H stretches were on average 2.6% from 12 measured ones, some of them on free surfaces. That failed our check, as it did no better between like cases than predicting no change. Against 10 measured levels of dangling bonds at Si and SiC under SiO₂, HSE06 was 0.58 eV off on average (28% of the gap). That failed our check, as it did no better between like cases than predicting no change. On Si its +1/0 levels were on average 0.31 eV too low (28%), and its 0/−1 levels 0.13 eV too high (12%). Against 46 measured levels of main-group defects in bulk crystals, placed in the middle of such stacks' channels, HSE06 gave a value for 43, and was 0.13 eV off on average (7% of the gap). That missed our marks, but beat predicting no change between like cases. Against 24 measured levels of transition metals placed likewise, HSE06 was 0.18 eV off on average (13% of the gap). That passed our check. Against 9 measured levels in insulators, which are less surely assigned, HSE06 gave a value for 7, and was 0.54 eV off on average (8% of the insulator's calculated gap), mostly too low. That missed our marks, but beat predicting no change between like cases. Against 36 measured valence offsets at insulators, HSE06 was 0.73 eV off on average (36% of their size), mostly too low. That missed our marks, but beat predicting no change between like cases. HSE06's isotropic hyperfine couplings were a median of 22% from 9 measured ones. That missed our marks, but beat predicting no change between like cases. For amorphous HfO₂ on amorphous Al₂O₃, the HSE06 barrier for electrons from amorphous HfO₂ into amorphous Al₂O₃, as a mean over its interfaces, is 0.35 eV (126%) under the difference of their measured barriers on Si, and has the opposite sign, so which side's band edge is the higher is probably wrong here."], "members": [{"member": "2 F", "note": "Bare: In HSE06's charge +2 every held start rebonded, so that the defect left the site at which it was made, or spread into the glass. A level to a charge that stayed includes that rearrangement, which needn't be undone when the carrier returns. Bare: In r²SCAN charge +1 lies 1.33 eV lower, by its relaxation alone, once the defect has moved to a site nearby, which isn't counted here. With the passivant: In HSE06 these atoms have left their sites in the clean stack, by up to 2.2 Å: in charge +2, +1 and 0, Hf2. The energies and levels of such a charge include that rearrangement. With the passivant: In HSE06's charge +2 the stack's own anions have bonded to each other (O50–O179), which takes two holes. A level that makes such a bond may be the stack's own, and the search reaches it beside only some defects.", "HSE06": 1.35, "HISS": 1.87, "TASK": 0.39, "r²SCAN": 0.48}, {"member": "2 H", "note": "In HSE06's charge +4 the passivant has left the vacancy's neighbours, and bonds only to O116 and O243. The vacancy has itself moved or spread, so that charge's energies and levels include a rearrangement, which the bare defect's may lack. In HSE06's charge +3 the passivant has left the vacancy's neighbours, and bonds only to O201 and O50. That charge's energies and levels are those of the open vacancy with the passivant beside it. Bare: In HSE06's charge +2 every held start rebonded, so that the defect left the site at which it was made, or spread into the glass. A level to a charge that stayed includes that rearrangement, which needn't be undone when the carrier returns. Bare: In r²SCAN charge +1 lies 1.33 eV lower, by its relaxation alone, once the defect has moved to a site nearby, which isn't counted here. With the passivant: In HSE06's charge +4 every held start rebonded, so that the defect left the site at which it was made, or spread into the glass. A level to a charge that stayed includes that rearrangement, which needn't be undone when the carrier returns. With the passivant: In r²SCAN charge +3 lies 1.56 eV lower, by its relaxation alone, once the defect has moved to a site nearby, which isn't counted here. With the passivant: In r²SCAN charge +2 lies 0.83 eV lower, by its relaxation alone, once the defect has moved to a site nearby, which isn't counted here.", "HSE06": 3.57, "HISS": 4.13, "TASK": 2.93, "r²SCAN": 2.72}], "agreement": {"margin": 0.05, "HISS against HSE06": {"on_each_member's_sign": {"agree": 2, "disagree": 0}, "on_each_pair's_order": {"agree": 1, "disagree": 0}, "mean_difference": 0.54, "mean_absolute_difference_as_percent_of_the_mean_size": 22.0, "mean_absolute_difference_in_changes_between_members_as_percent_of_their_mean_size": 1.8}, "TASK against HSE06": {"on_each_member's_sign": {"agree": 2, "disagree": 0}, "on_each_pair's_order": {"agree": 1, "disagree": 0}, "mean_difference": -0.8, "mean_absolute_difference_as_percent_of_the_mean_size": 32.5, "mean_absolute_difference_in_changes_between_members_as_percent_of_their_mean_size": 14.4}, "r²SCAN against HSE06": {"on_each_member's_sign": {"agree": 2, "disagree": 0}, "on_each_pair's_order": {"agree": 1, "disagree": 0}, "mean_difference": -0.86, "mean_absolute_difference_as_percent_of_the_mean_size": 35.0, "mean_absolute_difference_in_changes_between_members_as_percent_of_their_mean_size": 0.9}}}, {"quantity": "the level +1/0 with the passivant, in eV over the valence edge of amorphous HfO₂", "methods_and_checks": ["Plane-wave PAW DFT, with waves that fade out about a cutoff of 510 eV and end at 561, the one k-point (¼, ¼, ¼) and 0.01 eV of Gaussian smearing. The meta-GGA r²SCAN and the screened hybrid HSE06 each relaxed all the atoms, at a fixed lattice. The learned potential PET-MAD proposed the forms. Each defect is in its lowest held charge, and a group such as OH is whole unless a note says otherwise. A layer's band edges are calculated apart, in the same functional on a k-mesh, and lined up by the potential at its inner atoms. They are the bulk material's, and lack a thin layer's confinement, though a monolayer's are those of the lone sheet. A crystal's have r²SCAN's shift from spin–orbit coupling, which nothing else has, and a glass's lie in the tails of its bands. Against 10 measured activation energies of H₂'s reaction with dangling bonds and of the H's loss, with zero-point terms, HSE06 was 0.35 eV off on average (16% of their size). That missed our marks, but beat predicting no change between like cases. The others' mean misses were: HISS 0.36 eV (17%), r²SCAN 0.39 eV (18%). At the Si and Ge of a channel, its barriers counted from H₂ in the gas were on average 0.33 eV too low (21%), and its energies to free an H atom 0.48 eV too high (18%). Some of the measured barriers count from H₂ dissolved in the oxide, which could move that first error by 0.1 eV (6%) either way. Those are all in Si, SiGe, SiC or SiO₂, and no other material's, passivant's or step's energy was checked. r²SCAN's anharmonic X–H stretches were on average 2.6% from 12 measured ones, some of them on free surfaces. That failed our check, as it did no better between like cases than predicting no change. Against 10 measured levels of dangling bonds at Si and SiC under SiO₂, HSE06 was 0.58 eV off on average (28% of the gap). That failed our check, as it did no better between like cases than predicting no change. On Si its +1/0 levels were on average 0.31 eV too low (28%), and its 0/−1 levels 0.13 eV too high (12%). Against 46 measured levels of main-group defects in bulk crystals, placed in the middle of such stacks' channels, HSE06 gave a value for 43, and was 0.13 eV off on average (7% of the gap). That missed our marks, but beat predicting no change between like cases. Against 24 measured levels of transition metals placed likewise, HSE06 was 0.18 eV off on average (13% of the gap). That passed our check. Against 9 measured levels in insulators, which are less surely assigned, HSE06 gave a value for 7, and was 0.54 eV off on average (8% of the insulator's calculated gap), mostly too low. That missed our marks, but beat predicting no change between like cases. Against 36 measured valence offsets at insulators, HSE06 was 0.73 eV off on average (36% of their size), mostly too low. That missed our marks, but beat predicting no change between like cases. HSE06's isotropic hyperfine couplings were a median of 22% from 9 measured ones. That missed our marks, but beat predicting no change between like cases. For amorphous HfO₂ on amorphous Al₂O₃, the HSE06 barrier for electrons from amorphous HfO₂ into amorphous Al₂O₃, as a mean over its interfaces, is 0.35 eV (126%) under the difference of their measured barriers on Si, and has the opposite sign, so which side's band edge is the higher is probably wrong here."], "members": [{"member": "2 F", "note": "In HSE06 these two charges are never the lowest together. Bare: In HSE06's charge +2 every held start rebonded, so that the defect left the site at which it was made, or spread into the glass. A level to a charge that stayed includes that rearrangement, which needn't be undone when the carrier returns. Bare: In r²SCAN charge +1 lies 1.33 eV lower, by its relaxation alone, once the defect has moved to a site nearby, which isn't counted here. With the passivant: In HSE06 these atoms have left their sites in the clean stack, by up to 2.2 Å: in charge +2, +1 and 0, Hf2. The energies and levels of such a charge include that rearrangement. With the passivant: In HSE06's charge +2 the stack's own anions have bonded to each other (O50–O179), which takes two holes. A level that makes such a bond may be the stack's own, and the search reaches it beside only some defects.", "HSE06": 1.11, "HISS": 1.64, "TASK": 0.29, "r²SCAN": 0.39}, {"member": "2 H", "note": "In HSE06 these two charges are never the lowest together. In HSE06's charge +4 the passivant has left the vacancy's neighbours, and bonds only to O116 and O243. The vacancy has itself moved or spread, so that charge's energies and levels include a rearrangement, which the bare defect's may lack. In HSE06's charge +3 the passivant has left the vacancy's neighbours, and bonds only to O201 and O50. That charge's energies and levels are those of the open vacancy with the passivant beside it. Bare: In HSE06's charge +2 every held start rebonded, so that the defect left the site at which it was made, or spread into the glass. A level to a charge that stayed includes that rearrangement, which needn't be undone when the carrier returns. Bare: In r²SCAN charge +1 lies 1.33 eV lower, by its relaxation alone, once the defect has moved to a site nearby, which isn't counted here. With the passivant: In HSE06's charge +4 every held start rebonded, so that the defect left the site at which it was made, or spread into the glass. A level to a charge that stayed includes that rearrangement, which needn't be undone when the carrier returns. With the passivant: In r²SCAN charge +3 lies 1.56 eV lower, by its relaxation alone, once the defect has moved to a site nearby, which isn't counted here. With the passivant: In r²SCAN charge +2 lies 0.83 eV lower, by its relaxation alone, once the defect has moved to a site nearby, which isn't counted here.", "HSE06": 2.36, "HISS": 2.83, "TASK": 1.57, "r²SCAN": 1.51}, {"member": "H", "note": "In HSE06 these two charges are never the lowest together. In HSE06's charge +4 the passivant has left the vacancy's neighbours, and bonds only to O82. The vacancy has itself moved or spread, so that charge's energies and levels include a rearrangement, which the bare defect's may lack. In HSE06's charge +3 the passivant has left the vacancy's neighbours, and bonds only to O243. The vacancy has itself moved or spread, so that charge's energies and levels include a rearrangement, which the bare defect's may lack. In HSE06's charge +2 the passivant has left the vacancy's neighbours, and bonds only to O82. The vacancy has itself moved or spread, so that charge's energies and levels include a rearrangement, which the bare defect's may lack. Bare: In HSE06's charge +2 every held start rebonded, so that the defect left the site at which it was made, or spread into the glass. A level to a charge that stayed includes that rearrangement, which needn't be undone when the carrier returns. Bare: In r²SCAN charge +1 lies 1.34 eV lower, by its relaxation alone, once the defect has moved to a site nearby, which isn't counted here. With the passivant: In HSE06's charge +4 and +3 every held start rebonded, so that the defect left the site at which it was made, or spread into the glass. A level to a charge that stayed includes that rearrangement, which needn't be undone when the carrier returns. With the passivant: In r²SCAN charge +2 lies 0.17 eV lower, by its relaxation alone, once the defect has moved to a site nearby, which isn't counted here. With the passivant: In HSE06 these atoms have left their sites in the clean stack, by up to 1.7 Å: in charge +2, O50. The energies and levels of such a charge include that rearrangement. With the passivant: In charge +3 the atoms ended in different forms in HSE06 and r²SCAN, so part of their difference is one of structure. With the passivant: In HSE06's charge +2 the stack has rebonded well beyond the defect, and an atom over 5 Å away has moved by over 1 Å. Its energy and levels include that rearrangement. ", "HSE06": 4.73, "HISS": 5.42, "TASK": 4.23, "r²SCAN": 3.88}, {"member": "N", "note": "In HSE06 these two charges are never the lowest together. In HSE06's charge +5 the passivant has left the vacancy's neighbours, and bonds only to O50 and O116. The vacancy has itself moved or spread, so that charge's energies and levels include a rearrangement, which the bare defect's may lack. Bare: In HSE06's charge +2 every held start rebonded, so that the defect left the site at which it was made, or spread into the glass. A level to a charge that stayed includes that rearrangement, which needn't be undone when the carrier returns. Bare: In r²SCAN charge +1 lies 1.33 eV lower, by its relaxation alone, once the defect has moved to a site nearby, which isn't counted here. With the passivant: In HSE06's charge +4 every held start rebonded, so that the defect left the site at which it was made, or spread into the glass. A level to a charge that stayed includes that rearrangement, which needn't be undone when the carrier returns. With the passivant: In HSE06 these atoms have left their sites in the clean stack, by up to 3.3 Å: in charge +5, +3 and +2, Hf2 and O50; in charge −1, Al131. The energies and levels of such a charge include that rearrangement. With the passivant: In HSE06's charge −1 the stack has rebonded well beyond the defect, and an atom over 5 Å away has moved by over 1 Å. Its energy and levels include that rearrangement. ", "HSE06": 2.68, "HISS": 3.13, "TASK": 1.87, "r²SCAN": 1.71}], "agreement": {"margin": 0.05, "HISS against HSE06": {"on_each_member's_sign": {"agree": 4, "disagree": 0}, "on_each_pair's_order": {"agree": 6, "disagree": 0}, "mean_difference": 0.535, "mean_absolute_difference_as_percent_of_the_mean_size": 19.7, "mean_absolute_difference_in_changes_between_members_as_percent_of_their_mean_size": 7.0}, "TASK against HSE06": {"on_each_member's_sign": {"agree": 4, "disagree": 0}, "on_each_pair's_order": {"agree": 6, "disagree": 0}, "mean_difference": -0.73, "mean_absolute_difference_as_percent_of_the_mean_size": 26.8, "mean_absolute_difference_in_changes_between_members_as_percent_of_their_mean_size": 8.8}, "r²SCAN against HSE06": {"on_each_member's_sign": {"agree": 4, "disagree": 0}, "on_each_pair's_order": {"agree": 6, "disagree": 0}, "mean_difference": -0.848, "mean_absolute_difference_as_percent_of_the_mean_size": 31.2, "mean_absolute_difference_in_changes_between_members_as_percent_of_their_mean_size": 6.7}}}, {"quantity": "the level +4/+3 with the passivant, in eV over the valence edge of amorphous HfO₂", "methods_and_checks": ["Plane-wave PAW DFT, with waves that fade out about a cutoff of 510 eV and end at 561, the one k-point (¼, ¼, ¼) and 0.01 eV of Gaussian smearing. The meta-GGA r²SCAN and the screened hybrid HSE06 each relaxed all the atoms, at a fixed lattice. The learned potential PET-MAD proposed the forms. Each defect is in its lowest held charge, and a group such as OH is whole unless a note says otherwise. A layer's band edges are calculated apart, in the same functional on a k-mesh, and lined up by the potential at its inner atoms. They are the bulk material's, and lack a thin layer's confinement, though a monolayer's are those of the lone sheet. A crystal's have r²SCAN's shift from spin–orbit coupling, which nothing else has, and a glass's lie in the tails of its bands. Against 10 measured activation energies of H₂'s reaction with dangling bonds and of the H's loss, with zero-point terms, HSE06 was 0.35 eV off on average (16% of their size). That missed our marks, but beat predicting no change between like cases. The others' mean misses were: HISS 0.36 eV (17%), r²SCAN 0.39 eV (18%). At the Si and Ge of a channel, its barriers counted from H₂ in the gas were on average 0.33 eV too low (21%), and its energies to free an H atom 0.48 eV too high (18%). Some of the measured barriers count from H₂ dissolved in the oxide, which could move that first error by 0.1 eV (6%) either way. Those are all in Si, SiGe, SiC or SiO₂, and no other material's, passivant's or step's energy was checked. r²SCAN's anharmonic X–H stretches were on average 2.6% from 12 measured ones, some of them on free surfaces. That failed our check, as it did no better between like cases than predicting no change. Against 10 measured levels of dangling bonds at Si and SiC under SiO₂, HSE06 was 0.58 eV off on average (28% of the gap). That failed our check, as it did no better between like cases than predicting no change. On Si its +1/0 levels were on average 0.31 eV too low (28%), and its 0/−1 levels 0.13 eV too high (12%). Against 46 measured levels of main-group defects in bulk crystals, placed in the middle of such stacks' channels, HSE06 gave a value for 43, and was 0.13 eV off on average (7% of the gap). That missed our marks, but beat predicting no change between like cases. Against 24 measured levels of transition metals placed likewise, HSE06 was 0.18 eV off on average (13% of the gap). That passed our check. Against 9 measured levels in insulators, which are less surely assigned, HSE06 gave a value for 7, and was 0.54 eV off on average (8% of the insulator's calculated gap), mostly too low. That missed our marks, but beat predicting no change between like cases. Against 36 measured valence offsets at insulators, HSE06 was 0.73 eV off on average (36% of their size), mostly too low. That missed our marks, but beat predicting no change between like cases. HSE06's isotropic hyperfine couplings were a median of 22% from 9 measured ones. That missed our marks, but beat predicting no change between like cases. For amorphous HfO₂ on amorphous Al₂O₃, the HSE06 barrier for electrons from amorphous HfO₂ into amorphous Al₂O₃, as a mean over its interfaces, is 0.35 eV (126%) under the difference of their measured barriers on Si, and has the opposite sign, so which side's band edge is the higher is probably wrong here."], "members": [{"member": "2 H", "note": "In HSE06 these two charges are never the lowest together. In HSE06's charge +4 the passivant has left the vacancy's neighbours, and bonds only to O116 and O243. The vacancy has itself moved or spread, so that charge's energies and levels include a rearrangement, which the bare defect's may lack. In HSE06's charge +3 the passivant has left the vacancy's neighbours, and bonds only to O201 and O50. That charge's energies and levels are those of the open vacancy with the passivant beside it. Bare: In HSE06's charge +2 every held start rebonded, so that the defect left the site at which it was made, or spread into the glass. A level to a charge that stayed includes that rearrangement, which needn't be undone when the carrier returns. Bare: In r²SCAN charge +1 lies 1.33 eV lower, by its relaxation alone, once the defect has moved to a site nearby, which isn't counted here. With the passivant: In HSE06's charge +4 every held start rebonded, so that the defect left the site at which it was made, or spread into the glass. A level to a charge that stayed includes that rearrangement, which needn't be undone when the carrier returns. With the passivant: In r²SCAN charge +3 lies 1.56 eV lower, by its relaxation alone, once the defect has moved to a site nearby, which isn't counted here. With the passivant: In r²SCAN charge +2 lies 0.83 eV lower, by its relaxation alone, once the defect has moved to a site nearby, which isn't counted here.", "HSE06": 5.97, "HISS": 6.62, "TASK": 6.12, "r²SCAN": 5.1}, {"member": "H", "note": "In HSE06's charge +4 the passivant has left the vacancy's neighbours, and bonds only to O82. The vacancy has itself moved or spread, so that charge's energies and levels include a rearrangement, which the bare defect's may lack. In HSE06's charge +3 the passivant has left the vacancy's neighbours, and bonds only to O243. The vacancy has itself moved or spread, so that charge's energies and levels include a rearrangement, which the bare defect's may lack. In HSE06's charge +2 the passivant has left the vacancy's neighbours, and bonds only to O82. The vacancy has itself moved or spread, so that charge's energies and levels include a rearrangement, which the bare defect's may lack. Bare: In HSE06's charge +2 every held start rebonded, so that the defect left the site at which it was made, or spread into the glass. A level to a charge that stayed includes that rearrangement, which needn't be undone when the carrier returns. Bare: In r²SCAN charge +1 lies 1.34 eV lower, by its relaxation alone, once the defect has moved to a site nearby, which isn't counted here. With the passivant: In HSE06's charge +4 and +3 every held start rebonded, so that the defect left the site at which it was made, or spread into the glass. A level to a charge that stayed includes that rearrangement, which needn't be undone when the carrier returns. With the passivant: In r²SCAN charge +2 lies 0.17 eV lower, by its relaxation alone, once the defect has moved to a site nearby, which isn't counted here. With the passivant: In HSE06 these atoms have left their sites in the clean stack, by up to 1.7 Å: in charge +2, O50. The energies and levels of such a charge include that rearrangement. With the passivant: In charge +3 the atoms ended in different forms in HSE06 and r²SCAN, so part of their difference is one of structure. With the passivant: In HSE06's charge +2 the stack has rebonded well beyond the defect, and an atom over 5 Å away has moved by over 1 Å. Its energy and levels include that rearrangement. ", "HSE06": 0.11, "HISS": 0.5, "TASK": -0.6, "r²SCAN": -0.55}, {"member": "N", "note": "In HSE06 these two charges are never the lowest together. In HSE06's charge +5 the passivant has left the vacancy's neighbours, and bonds only to O50 and O116. The vacancy has itself moved or spread, so that charge's energies and levels include a rearrangement, which the bare defect's may lack. Bare: In HSE06's charge +2 every held start rebonded, so that the defect left the site at which it was made, or spread into the glass. A level to a charge that stayed includes that rearrangement, which needn't be undone when the carrier returns. Bare: In r²SCAN charge +1 lies 1.33 eV lower, by its relaxation alone, once the defect has moved to a site nearby, which isn't counted here. With the passivant: In HSE06's charge +4 every held start rebonded, so that the defect left the site at which it was made, or spread into the glass. A level to a charge that stayed includes that rearrangement, which needn't be undone when the carrier returns. With the passivant: In HSE06 these atoms have left their sites in the clean stack, by up to 3.3 Å: in charge +5, +3 and +2, Hf2 and O50; in charge −1, Al131. The energies and levels of such a charge include that rearrangement. With the passivant: In HSE06's charge −1 the stack has rebonded well beyond the defect, and an atom over 5 Å away has moved by over 1 Å. Its energy and levels include that rearrangement. ", "HSE06": 1.72, "HISS": 2.36, "TASK": 0.65, "r²SCAN": 0.7}], "agreement": {"margin": 0.05, "HISS against HSE06": {"on_each_member's_sign": {"agree": 3, "disagree": 0}, "on_each_pair's_order": {"agree": 3, "disagree": 0}, "mean_difference": 0.56, "mean_absolute_difference_as_percent_of_the_mean_size": 21.5, "mean_absolute_difference_in_changes_between_members_as_percent_of_their_mean_size": 4.4}, "TASK against HSE06": {"on_each_member's_sign": {"agree": 2, "disagree": 1}, "on_each_pair's_order": {"agree": 3, "disagree": 0}, "mean_difference": -0.543, "mean_absolute_difference_as_percent_of_the_mean_size": 24.7, "mean_absolute_difference_in_changes_between_members_as_percent_of_their_mean_size": 20.8}, "r²SCAN against HSE06": {"on_each_member's_sign": {"agree": 2, "disagree": 1}, "on_each_pair's_order": {"agree": 3, "disagree": 0}, "mean_difference": -0.85, "mean_absolute_difference_as_percent_of_the_mean_size": 32.7, "mean_absolute_difference_in_changes_between_members_as_percent_of_their_mean_size": 6.1}}}, {"quantity": "the level +4/+2 with the passivant, in eV over the valence edge of amorphous HfO₂", "methods_and_checks": ["Plane-wave PAW DFT, with waves that fade out about a cutoff of 510 eV and end at 561, the one k-point (¼, ¼, ¼) and 0.01 eV of Gaussian smearing. The meta-GGA r²SCAN and the screened hybrid HSE06 each relaxed all the atoms, at a fixed lattice. The learned potential PET-MAD proposed the forms. Each defect is in its lowest held charge, and a group such as OH is whole unless a note says otherwise. A layer's band edges are calculated apart, in the same functional on a k-mesh, and lined up by the potential at its inner atoms. They are the bulk material's, and lack a thin layer's confinement, though a monolayer's are those of the lone sheet. A crystal's have r²SCAN's shift from spin–orbit coupling, which nothing else has, and a glass's lie in the tails of its bands. Against 10 measured activation energies of H₂'s reaction with dangling bonds and of the H's loss, with zero-point terms, HSE06 was 0.35 eV off on average (16% of their size). That missed our marks, but beat predicting no change between like cases. The others' mean misses were: HISS 0.36 eV (17%), r²SCAN 0.39 eV (18%). At the Si and Ge of a channel, its barriers counted from H₂ in the gas were on average 0.33 eV too low (21%), and its energies to free an H atom 0.48 eV too high (18%). Some of the measured barriers count from H₂ dissolved in the oxide, which could move that first error by 0.1 eV (6%) either way. Those are all in Si, SiGe, SiC or SiO₂, and no other material's, passivant's or step's energy was checked. r²SCAN's anharmonic X–H stretches were on average 2.6% from 12 measured ones, some of them on free surfaces. That failed our check, as it did no better between like cases than predicting no change. Against 10 measured levels of dangling bonds at Si and SiC under SiO₂, HSE06 was 0.58 eV off on average (28% of the gap). That failed our check, as it did no better between like cases than predicting no change. On Si its +1/0 levels were on average 0.31 eV too low (28%), and its 0/−1 levels 0.13 eV too high (12%). Against 46 measured levels of main-group defects in bulk crystals, placed in the middle of such stacks' channels, HSE06 gave a value for 43, and was 0.13 eV off on average (7% of the gap). That missed our marks, but beat predicting no change between like cases. Against 24 measured levels of transition metals placed likewise, HSE06 was 0.18 eV off on average (13% of the gap). That passed our check. Against 9 measured levels in insulators, which are less surely assigned, HSE06 gave a value for 7, and was 0.54 eV off on average (8% of the insulator's calculated gap), mostly too low. That missed our marks, but beat predicting no change between like cases. Against 36 measured valence offsets at insulators, HSE06 was 0.73 eV off on average (36% of their size), mostly too low. That missed our marks, but beat predicting no change between like cases. HSE06's isotropic hyperfine couplings were a median of 22% from 9 measured ones. That missed our marks, but beat predicting no change between like cases. For amorphous HfO₂ on amorphous Al₂O₃, the HSE06 barrier for electrons from amorphous HfO₂ into amorphous Al₂O₃, as a mean over its interfaces, is 0.35 eV (126%) under the difference of their measured barriers on Si, and has the opposite sign, so which side's band edge is the higher is probably wrong here."], "members": [{"member": "2 H", "note": "In HSE06's charge +4 the passivant has left the vacancy's neighbours, and bonds only to O116 and O243. The vacancy has itself moved or spread, so that charge's energies and levels include a rearrangement, which the bare defect's may lack. In HSE06's charge +3 the passivant has left the vacancy's neighbours, and bonds only to O201 and O50. That charge's energies and levels are those of the open vacancy with the passivant beside it. Bare: In HSE06's charge +2 every held start rebonded, so that the defect left the site at which it was made, or spread into the glass. A level to a charge that stayed includes that rearrangement, which needn't be undone when the carrier returns. Bare: In r²SCAN charge +1 lies 1.33 eV lower, by its relaxation alone, once the defect has moved to a site nearby, which isn't counted here. With the passivant: In HSE06's charge +4 every held start rebonded, so that the defect left the site at which it was made, or spread into the glass. A level to a charge that stayed includes that rearrangement, which needn't be undone when the carrier returns. With the passivant: In r²SCAN charge +3 lies 1.56 eV lower, by its relaxation alone, once the defect has moved to a site nearby, which isn't counted here. With the passivant: In r²SCAN charge +2 lies 0.83 eV lower, by its relaxation alone, once the defect has moved to a site nearby, which isn't counted here.", "HSE06": 3.33, "HISS": 3.89, "TASK": 2.75, "r²SCAN": 2.48}, {"member": "N", "note": "In HSE06's charge +5 the passivant has left the vacancy's neighbours, and bonds only to O50 and O116. The vacancy has itself moved or spread, so that charge's energies and levels include a rearrangement, which the bare defect's may lack. Bare: In HSE06's charge +2 every held start rebonded, so that the defect left the site at which it was made, or spread into the glass. A level to a charge that stayed includes that rearrangement, which needn't be undone when the carrier returns. Bare: In r²SCAN charge +1 lies 1.33 eV lower, by its relaxation alone, once the defect has moved to a site nearby, which isn't counted here. With the passivant: In HSE06's charge +4 every held start rebonded, so that the defect left the site at which it was made, or spread into the glass. A level to a charge that stayed includes that rearrangement, which needn't be undone when the carrier returns. With the passivant: In HSE06 these atoms have left their sites in the clean stack, by up to 3.3 Å: in charge +5, +3 and +2, Hf2 and O50; in charge −1, Al131. The energies and levels of such a charge include that rearrangement. With the passivant: In HSE06's charge −1 the stack has rebonded well beyond the defect, and an atom over 5 Å away has moved by over 1 Å. Its energy and levels include that rearrangement. ", "HSE06": 1.51, "HISS": 2.04, "TASK": 0.63, "r²SCAN": 0.64}], "agreement": {"margin": 0.05, "HISS against HSE06": {"on_each_member's_sign": {"agree": 2, "disagree": 0}, "on_each_pair's_order": {"agree": 1, "disagree": 0}, "mean_difference": 0.545, "mean_absolute_difference_as_percent_of_the_mean_size": 22.5, "mean_absolute_difference_in_changes_between_members_as_percent_of_their_mean_size": 1.6}, "TASK against HSE06": {"on_each_member's_sign": {"agree": 2, "disagree": 0}, "on_each_pair's_order": {"agree": 1, "disagree": 0}, "mean_difference": -0.73, "mean_absolute_difference_as_percent_of_the_mean_size": 30.2, "mean_absolute_difference_in_changes_between_members_as_percent_of_their_mean_size": 16.5}, "r²SCAN against HSE06": {"on_each_member's_sign": {"agree": 2, "disagree": 0}, "on_each_pair's_order": {"agree": 1, "disagree": 0}, "mean_difference": -0.86, "mean_absolute_difference_as_percent_of_the_mean_size": 35.5, "mean_absolute_difference_in_changes_between_members_as_percent_of_their_mean_size": 1.1}}}, {"quantity": "the level +3/+2 with the passivant, in eV over the valence edge of amorphous HfO₂", "methods_and_checks": ["Plane-wave PAW DFT, with waves that fade out about a cutoff of 510 eV and end at 561, the one k-point (¼, ¼, ¼) and 0.01 eV of Gaussian smearing. The meta-GGA r²SCAN and the screened hybrid HSE06 each relaxed all the atoms, at a fixed lattice. The learned potential PET-MAD proposed the forms. Each defect is in its lowest held charge, and a group such as OH is whole unless a note says otherwise. A layer's band edges are calculated apart, in the same functional on a k-mesh, and lined up by the potential at its inner atoms. They are the bulk material's, and lack a thin layer's confinement, though a monolayer's are those of the lone sheet. A crystal's have r²SCAN's shift from spin–orbit coupling, which nothing else has, and a glass's lie in the tails of its bands. Against 10 measured activation energies of H₂'s reaction with dangling bonds and of the H's loss, with zero-point terms, HSE06 was 0.35 eV off on average (16% of their size). That missed our marks, but beat predicting no change between like cases. The others' mean misses were: HISS 0.36 eV (17%), r²SCAN 0.39 eV (18%). At the Si and Ge of a channel, its barriers counted from H₂ in the gas were on average 0.33 eV too low (21%), and its energies to free an H atom 0.48 eV too high (18%). Some of the measured barriers count from H₂ dissolved in the oxide, which could move that first error by 0.1 eV (6%) either way. Those are all in Si, SiGe, SiC or SiO₂, and no other material's, passivant's or step's energy was checked. r²SCAN's anharmonic X–H stretches were on average 2.6% from 12 measured ones, some of them on free surfaces. That failed our check, as it did no better between like cases than predicting no change. Against 10 measured levels of dangling bonds at Si and SiC under SiO₂, HSE06 was 0.58 eV off on average (28% of the gap). That failed our check, as it did no better between like cases than predicting no change. On Si its +1/0 levels were on average 0.31 eV too low (28%), and its 0/−1 levels 0.13 eV too high (12%). Against 46 measured levels of main-group defects in bulk crystals, placed in the middle of such stacks' channels, HSE06 gave a value for 43, and was 0.13 eV off on average (7% of the gap). That missed our marks, but beat predicting no change between like cases. Against 24 measured levels of transition metals placed likewise, HSE06 was 0.18 eV off on average (13% of the gap). That passed our check. Against 9 measured levels in insulators, which are less surely assigned, HSE06 gave a value for 7, and was 0.54 eV off on average (8% of the insulator's calculated gap), mostly too low. That missed our marks, but beat predicting no change between like cases. Against 36 measured valence offsets at insulators, HSE06 was 0.73 eV off on average (36% of their size), mostly too low. That missed our marks, but beat predicting no change between like cases. HSE06's isotropic hyperfine couplings were a median of 22% from 9 measured ones. That missed our marks, but beat predicting no change between like cases. For amorphous HfO₂ on amorphous Al₂O₃, the HSE06 barrier for electrons from amorphous HfO₂ into amorphous Al₂O₃, as a mean over its interfaces, is 0.35 eV (126%) under the difference of their measured barriers on Si, and has the opposite sign, so which side's band edge is the higher is probably wrong here."], "members": [{"member": "2 H", "note": "In HSE06 these two charges are never the lowest together. In HSE06's charge +4 the passivant has left the vacancy's neighbours, and bonds only to O116 and O243. The vacancy has itself moved or spread, so that charge's energies and levels include a rearrangement, which the bare defect's may lack. In HSE06's charge +3 the passivant has left the vacancy's neighbours, and bonds only to O201 and O50. That charge's energies and levels are those of the open vacancy with the passivant beside it. Bare: In HSE06's charge +2 every held start rebonded, so that the defect left the site at which it was made, or spread into the glass. A level to a charge that stayed includes that rearrangement, which needn't be undone when the carrier returns. Bare: In r²SCAN charge +1 lies 1.33 eV lower, by its relaxation alone, once the defect has moved to a site nearby, which isn't counted here. With the passivant: In HSE06's charge +4 every held start rebonded, so that the defect left the site at which it was made, or spread into the glass. A level to a charge that stayed includes that rearrangement, which needn't be undone when the carrier returns. With the passivant: In r²SCAN charge +3 lies 1.56 eV lower, by its relaxation alone, once the defect has moved to a site nearby, which isn't counted here. With the passivant: In r²SCAN charge +2 lies 0.83 eV lower, by its relaxation alone, once the defect has moved to a site nearby, which isn't counted here.", "HSE06": 0.69, "HISS": 1.16, "TASK": -0.62, "r²SCAN": -0.14}, {"member": "H", "note": "In HSE06 these two charges are never the lowest together. In HSE06's charge +4 the passivant has left the vacancy's neighbours, and bonds only to O82. The vacancy has itself moved or spread, so that charge's energies and levels include a rearrangement, which the bare defect's may lack. In HSE06's charge +3 the passivant has left the vacancy's neighbours, and bonds only to O243. The vacancy has itself moved or spread, so that charge's energies and levels include a rearrangement, which the bare defect's may lack. In HSE06's charge +2 the passivant has left the vacancy's neighbours, and bonds only to O82. The vacancy has itself moved or spread, so that charge's energies and levels include a rearrangement, which the bare defect's may lack. Bare: In HSE06's charge +2 every held start rebonded, so that the defect left the site at which it was made, or spread into the glass. A level to a charge that stayed includes that rearrangement, which needn't be undone when the carrier returns. Bare: In r²SCAN charge +1 lies 1.34 eV lower, by its relaxation alone, once the defect has moved to a site nearby, which isn't counted here. With the passivant: In HSE06's charge +4 and +3 every held start rebonded, so that the defect left the site at which it was made, or spread into the glass. A level to a charge that stayed includes that rearrangement, which needn't be undone when the carrier returns. With the passivant: In r²SCAN charge +2 lies 0.17 eV lower, by its relaxation alone, once the defect has moved to a site nearby, which isn't counted here. With the passivant: In HSE06 these atoms have left their sites in the clean stack, by up to 1.7 Å: in charge +2, O50. The energies and levels of such a charge include that rearrangement. With the passivant: In charge +3 the atoms ended in different forms in HSE06 and r²SCAN, so part of their difference is one of structure. With the passivant: In HSE06's charge +2 the stack has rebonded well beyond the defect, and an atom over 5 Å away has moved by over 1 Å. Its energy and levels include that rearrangement. ", "HSE06": 5.22, "HISS": 5.95, "TASK": 4.94, "r²SCAN": 4.41}, {"member": "N", "note": "In HSE06 these two charges are never the lowest together. In HSE06's charge +5 the passivant has left the vacancy's neighbours, and bonds only to O50 and O116. The vacancy has itself moved or spread, so that charge's energies and levels include a rearrangement, which the bare defect's may lack. Bare: In HSE06's charge +2 every held start rebonded, so that the defect left the site at which it was made, or spread into the glass. A level to a charge that stayed includes that rearrangement, which needn't be undone when the carrier returns. Bare: In r²SCAN charge +1 lies 1.33 eV lower, by its relaxation alone, once the defect has moved to a site nearby, which isn't counted here. With the passivant: In HSE06's charge +4 every held start rebonded, so that the defect left the site at which it was made, or spread into the glass. A level to a charge that stayed includes that rearrangement, which needn't be undone when the carrier returns. With the passivant: In HSE06 these atoms have left their sites in the clean stack, by up to 3.3 Å: in charge +5, +3 and +2, Hf2 and O50; in charge −1, Al131. The energies and levels of such a charge include that rearrangement. With the passivant: In HSE06's charge −1 the stack has rebonded well beyond the defect, and an atom over 5 Å away has moved by over 1 Å. Its energy and levels include that rearrangement. ", "HSE06": 1.31, "HISS": 1.71, "TASK": 0.6, "r²SCAN": 0.57}], "agreement": {"margin": 0.05, "HISS against HSE06": {"on_each_member's_sign": {"agree": 3, "disagree": 0}, "on_each_pair's_order": {"agree": 3, "disagree": 0}, "mean_difference": 0.533, "mean_absolute_difference_as_percent_of_the_mean_size": 22.2, "mean_absolute_difference_in_changes_between_members_as_percent_of_their_mean_size": 7.3}, "TASK against HSE06": {"on_each_member's_sign": {"agree": 2, "disagree": 1}, "on_each_pair's_order": {"agree": 3, "disagree": 0}, "mean_difference": -0.767, "mean_absolute_difference_as_percent_of_the_mean_size": 31.9, "mean_absolute_difference_in_changes_between_members_as_percent_of_their_mean_size": 22.7}, "r²SCAN against HSE06": {"on_each_member's_sign": {"agree": 2, "disagree": 1}, "on_each_pair's_order": {"agree": 3, "disagree": 0}, "mean_difference": -0.793, "mean_absolute_difference_as_percent_of_the_mean_size": 33.0, "mean_absolute_difference_in_changes_between_members_as_percent_of_their_mean_size": 2.0}}}, {"quantity": "the level +1/−1 with the passivant, in eV over the valence edge of amorphous HfO₂", "methods_and_checks": ["Plane-wave PAW DFT, with waves that fade out about a cutoff of 510 eV and end at 561, the one k-point (¼, ¼, ¼) and 0.01 eV of Gaussian smearing. The meta-GGA r²SCAN and the screened hybrid HSE06 each relaxed all the atoms, at a fixed lattice. The learned potential PET-MAD proposed the forms. Each defect is in its lowest held charge, and a group such as OH is whole unless a note says otherwise. A layer's band edges are calculated apart, in the same functional on a k-mesh, and lined up by the potential at its inner atoms. They are the bulk material's, and lack a thin layer's confinement, though a monolayer's are those of the lone sheet. A crystal's have r²SCAN's shift from spin–orbit coupling, which nothing else has, and a glass's lie in the tails of its bands. Against 10 measured activation energies of H₂'s reaction with dangling bonds and of the H's loss, with zero-point terms, HSE06 was 0.35 eV off on average (16% of their size). That missed our marks, but beat predicting no change between like cases. The others' mean misses were: HISS 0.36 eV (17%), r²SCAN 0.39 eV (18%). At the Si and Ge of a channel, its barriers counted from H₂ in the gas were on average 0.33 eV too low (21%), and its energies to free an H atom 0.48 eV too high (18%). Some of the measured barriers count from H₂ dissolved in the oxide, which could move that first error by 0.1 eV (6%) either way. Those are all in Si, SiGe, SiC or SiO₂, and no other material's, passivant's or step's energy was checked. r²SCAN's anharmonic X–H stretches were on average 2.6% from 12 measured ones, some of them on free surfaces. That failed our check, as it did no better between like cases than predicting no change. Against 10 measured levels of dangling bonds at Si and SiC under SiO₂, HSE06 was 0.58 eV off on average (28% of the gap). That failed our check, as it did no better between like cases than predicting no change. On Si its +1/0 levels were on average 0.31 eV too low (28%), and its 0/−1 levels 0.13 eV too high (12%). Against 46 measured levels of main-group defects in bulk crystals, placed in the middle of such stacks' channels, HSE06 gave a value for 43, and was 0.13 eV off on average (7% of the gap). That missed our marks, but beat predicting no change between like cases. Against 24 measured levels of transition metals placed likewise, HSE06 was 0.18 eV off on average (13% of the gap). That passed our check. Against 9 measured levels in insulators, which are less surely assigned, HSE06 gave a value for 7, and was 0.54 eV off on average (8% of the insulator's calculated gap), mostly too low. That missed our marks, but beat predicting no change between like cases. Against 36 measured valence offsets at insulators, HSE06 was 0.73 eV off on average (36% of their size), mostly too low. That missed our marks, but beat predicting no change between like cases. HSE06's isotropic hyperfine couplings were a median of 22% from 9 measured ones. That missed our marks, but beat predicting no change between like cases. For amorphous HfO₂ on amorphous Al₂O₃, the HSE06 barrier for electrons from amorphous HfO₂ into amorphous Al₂O₃, as a mean over its interfaces, is 0.35 eV (126%) under the difference of their measured barriers on Si, and has the opposite sign, so which side's band edge is the higher is probably wrong here."], "members": [{"member": "H", "note": "In HSE06's charge +4 the passivant has left the vacancy's neighbours, and bonds only to O82. The vacancy has itself moved or spread, so that charge's energies and levels include a rearrangement, which the bare defect's may lack. In HSE06's charge +3 the passivant has left the vacancy's neighbours, and bonds only to O243. The vacancy has itself moved or spread, so that charge's energies and levels include a rearrangement, which the bare defect's may lack. In HSE06's charge +2 the passivant has left the vacancy's neighbours, and bonds only to O82. The vacancy has itself moved or spread, so that charge's energies and levels include a rearrangement, which the bare defect's may lack. Bare: In HSE06's charge +2 every held start rebonded, so that the defect left the site at which it was made, or spread into the glass. A level to a charge that stayed includes that rearrangement, which needn't be undone when the carrier returns. Bare: In r²SCAN charge +1 lies 1.34 eV lower, by its relaxation alone, once the defect has moved to a site nearby, which isn't counted here. With the passivant: In HSE06's charge +4 and +3 every held start rebonded, so that the defect left the site at which it was made, or spread into the glass. A level to a charge that stayed includes that rearrangement, which needn't be undone when the carrier returns. With the passivant: In r²SCAN charge +2 lies 0.17 eV lower, by its relaxation alone, once the defect has moved to a site nearby, which isn't counted here. With the passivant: In HSE06 these atoms have left their sites in the clean stack, by up to 1.7 Å: in charge +2, O50. The energies and levels of such a charge include that rearrangement. With the passivant: In charge +3 the atoms ended in different forms in HSE06 and r²SCAN, so part of their difference is one of structure. With the passivant: In HSE06's charge +2 the stack has rebonded well beyond the defect, and an atom over 5 Å away has moved by over 1 Å. Its energy and levels include that rearrangement. ", "HSE06": 4.64, "HISS": 5.33, "TASK": 4.34, "r²SCAN": 3.86}, {"member": "N", "note": "In HSE06's charge +5 the passivant has left the vacancy's neighbours, and bonds only to O50 and O116. The vacancy has itself moved or spread, so that charge's energies and levels include a rearrangement, which the bare defect's may lack. Bare: In HSE06's charge +2 every held start rebonded, so that the defect left the site at which it was made, or spread into the glass. A level to a charge that stayed includes that rearrangement, which needn't be undone when the carrier returns. Bare: In r²SCAN charge +1 lies 1.33 eV lower, by its relaxation alone, once the defect has moved to a site nearby, which isn't counted here. With the passivant: In HSE06's charge +4 every held start rebonded, so that the defect left the site at which it was made, or spread into the glass. A level to a charge that stayed includes that rearrangement, which needn't be undone when the carrier returns. With the passivant: In HSE06 these atoms have left their sites in the clean stack, by up to 3.3 Å: in charge +5, +3 and +2, Hf2 and O50; in charge −1, Al131. The energies and levels of such a charge include that rearrangement. With the passivant: In HSE06's charge −1 the stack has rebonded well beyond the defect, and an atom over 5 Å away has moved by over 1 Å. Its energy and levels include that rearrangement. ", "HSE06": 2.4, "HISS": 3.02, "TASK": 1.49, "r²SCAN": 1.57}], "agreement": {"margin": 0.05, "HISS against HSE06": {"on_each_member's_sign": {"agree": 2, "disagree": 0}, "on_each_pair's_order": {"agree": 1, "disagree": 0}, "mean_difference": 0.655, "mean_absolute_difference_as_percent_of_the_mean_size": 18.6, "mean_absolute_difference_in_changes_between_members_as_percent_of_their_mean_size": 3.1}, "TASK against HSE06": {"on_each_member's_sign": {"agree": 2, "disagree": 0}, "on_each_pair's_order": {"agree": 1, "disagree": 0}, "mean_difference": -0.605, "mean_absolute_difference_as_percent_of_the_mean_size": 17.2, "mean_absolute_difference_in_changes_between_members_as_percent_of_their_mean_size": 27.2}, "r²SCAN against HSE06": {"on_each_member's_sign": {"agree": 2, "disagree": 0}, "on_each_pair's_order": {"agree": 1, "disagree": 0}, "mean_difference": -0.805, "mean_absolute_difference_as_percent_of_the_mean_size": 22.9, "mean_absolute_difference_in_changes_between_members_as_percent_of_their_mean_size": 2.2}}}, {"quantity": "the level 0/−1 with the passivant, in eV over the valence edge of amorphous HfO₂", "methods_and_checks": ["Plane-wave PAW DFT, with waves that fade out about a cutoff of 510 eV and end at 561, the one k-point (¼, ¼, ¼) and 0.01 eV of Gaussian smearing. The meta-GGA r²SCAN and the screened hybrid HSE06 each relaxed all the atoms, at a fixed lattice. The learned potential PET-MAD proposed the forms. Each defect is in its lowest held charge, and a group such as OH is whole unless a note says otherwise. A layer's band edges are calculated apart, in the same functional on a k-mesh, and lined up by the potential at its inner atoms. They are the bulk material's, and lack a thin layer's confinement, though a monolayer's are those of the lone sheet. A crystal's have r²SCAN's shift from spin–orbit coupling, which nothing else has, and a glass's lie in the tails of its bands. Against 10 measured activation energies of H₂'s reaction with dangling bonds and of the H's loss, with zero-point terms, HSE06 was 0.35 eV off on average (16% of their size). That missed our marks, but beat predicting no change between like cases. The others' mean misses were: HISS 0.36 eV (17%), r²SCAN 0.39 eV (18%). At the Si and Ge of a channel, its barriers counted from H₂ in the gas were on average 0.33 eV too low (21%), and its energies to free an H atom 0.48 eV too high (18%). Some of the measured barriers count from H₂ dissolved in the oxide, which could move that first error by 0.1 eV (6%) either way. Those are all in Si, SiGe, SiC or SiO₂, and no other material's, passivant's or step's energy was checked. r²SCAN's anharmonic X–H stretches were on average 2.6% from 12 measured ones, some of them on free surfaces. That failed our check, as it did no better between like cases than predicting no change. Against 10 measured levels of dangling bonds at Si and SiC under SiO₂, HSE06 was 0.58 eV off on average (28% of the gap). That failed our check, as it did no better between like cases than predicting no change. On Si its +1/0 levels were on average 0.31 eV too low (28%), and its 0/−1 levels 0.13 eV too high (12%). Against 46 measured levels of main-group defects in bulk crystals, placed in the middle of such stacks' channels, HSE06 gave a value for 43, and was 0.13 eV off on average (7% of the gap). That missed our marks, but beat predicting no change between like cases. Against 24 measured levels of transition metals placed likewise, HSE06 was 0.18 eV off on average (13% of the gap). That passed our check. Against 9 measured levels in insulators, which are less surely assigned, HSE06 gave a value for 7, and was 0.54 eV off on average (8% of the insulator's calculated gap), mostly too low. That missed our marks, but beat predicting no change between like cases. Against 36 measured valence offsets at insulators, HSE06 was 0.73 eV off on average (36% of their size), mostly too low. That missed our marks, but beat predicting no change between like cases. HSE06's isotropic hyperfine couplings were a median of 22% from 9 measured ones. That missed our marks, but beat predicting no change between like cases. For amorphous HfO₂ on amorphous Al₂O₃, the HSE06 barrier for electrons from amorphous HfO₂ into amorphous Al₂O₃, as a mean over its interfaces, is 0.35 eV (126%) under the difference of their measured barriers on Si, and has the opposite sign, so which side's band edge is the higher is probably wrong here."], "members": [{"member": "H", "note": "In HSE06 these two charges are never the lowest together. In HSE06's charge +4 the passivant has left the vacancy's neighbours, and bonds only to O82. The vacancy has itself moved or spread, so that charge's energies and levels include a rearrangement, which the bare defect's may lack. In HSE06's charge +3 the passivant has left the vacancy's neighbours, and bonds only to O243. The vacancy has itself moved or spread, so that charge's energies and levels include a rearrangement, which the bare defect's may lack. In HSE06's charge +2 the passivant has left the vacancy's neighbours, and bonds only to O82. The vacancy has itself moved or spread, so that charge's energies and levels include a rearrangement, which the bare defect's may lack. Bare: In HSE06's charge +2 every held start rebonded, so that the defect left the site at which it was made, or spread into the glass. A level to a charge that stayed includes that rearrangement, which needn't be undone when the carrier returns. Bare: In r²SCAN charge +1 lies 1.34 eV lower, by its relaxation alone, once the defect has moved to a site nearby, which isn't counted here. With the passivant: In HSE06's charge +4 and +3 every held start rebonded, so that the defect left the site at which it was made, or spread into the glass. A level to a charge that stayed includes that rearrangement, which needn't be undone when the carrier returns. With the passivant: In r²SCAN charge +2 lies 0.17 eV lower, by its relaxation alone, once the defect has moved to a site nearby, which isn't counted here. With the passivant: In HSE06 these atoms have left their sites in the clean stack, by up to 1.7 Å: in charge +2, O50. The energies and levels of such a charge include that rearrangement. With the passivant: In charge +3 the atoms ended in different forms in HSE06 and r²SCAN, so part of their difference is one of structure. With the passivant: In HSE06's charge +2 the stack has rebonded well beyond the defect, and an atom over 5 Å away has moved by over 1 Å. Its energy and levels include that rearrangement. ", "HSE06": 4.55, "HISS": 5.24, "TASK": 4.45, "r²SCAN": 3.84}, {"member": "N", "note": "In HSE06 these two charges are never the lowest together. In HSE06's charge +5 the passivant has left the vacancy's neighbours, and bonds only to O50 and O116. The vacancy has itself moved or spread, so that charge's energies and levels include a rearrangement, which the bare defect's may lack. Bare: In HSE06's charge +2 every held start rebonded, so that the defect left the site at which it was made, or spread into the glass. A level to a charge that stayed includes that rearrangement, which needn't be undone when the carrier returns. Bare: In r²SCAN charge +1 lies 1.33 eV lower, by its relaxation alone, once the defect has moved to a site nearby, which isn't counted here. With the passivant: In HSE06's charge +4 every held start rebonded, so that the defect left the site at which it was made, or spread into the glass. A level to a charge that stayed includes that rearrangement, which needn't be undone when the carrier returns. With the passivant: In HSE06 these atoms have left their sites in the clean stack, by up to 3.3 Å: in charge +5, +3 and +2, Hf2 and O50; in charge −1, Al131. The energies and levels of such a charge include that rearrangement. With the passivant: In HSE06's charge −1 the stack has rebonded well beyond the defect, and an atom over 5 Å away has moved by over 1 Å. Its energy and levels include that rearrangement. ", "HSE06": 2.13, "HISS": 2.91, "TASK": 1.12, "r²SCAN": 1.43}], "agreement": {"margin": 0.05, "HISS against HSE06": {"on_each_member's_sign": {"agree": 2, "disagree": 0}, "on_each_pair's_order": {"agree": 1, "disagree": 0}, "mean_difference": 0.735, "mean_absolute_difference_as_percent_of_the_mean_size": 22.0, "mean_absolute_difference_in_changes_between_members_as_percent_of_their_mean_size": 3.7}, "TASK against HSE06": {"on_each_member's_sign": {"agree": 2, "disagree": 0}, "on_each_pair's_order": {"agree": 1, "disagree": 0}, "mean_difference": -0.555, "mean_absolute_difference_as_percent_of_the_mean_size": 16.6, "mean_absolute_difference_in_changes_between_members_as_percent_of_their_mean_size": 37.6}, "r²SCAN against HSE06": {"on_each_member's_sign": {"agree": 2, "disagree": 0}, "on_each_pair's_order": {"agree": 1, "disagree": 0}, "mean_difference": -0.705, "mean_absolute_difference_as_percent_of_the_mean_size": 21.1, "mean_absolute_difference_in_changes_between_members_as_percent_of_their_mean_size": 0.4}}}]}